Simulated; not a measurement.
{"formula": "Sc3CrO6", "space_group": "R-3", "property": "relaxed structure and ground state", "method": {"name": "AM05", "program": "VASP 6.6.1", "in_general": "The crystal is relaxed with density functional theory in VASP, a plane-wave PAW code, using AM05, a GGA functional, with spin. DFT starts from a learned potential's guess (PET-MAD or PET-OMat) where that lies near the starting structure, and from the starting structure too where the guess goes far. A few collinear magnetic orders are tried wherever a moment survives, and the relaxation keeps the starting symmetry unless such an order lowers it. All this is at 0 K, for perfectly ordered crystals, without zero-point energy, spin–orbit coupling, a Hubbard U or long-range dispersion forces. VASP gives the energies, forces and stresses, and our own optimiser moves the atoms and the cell, with the stress corrected for the finite cutoff."}, "values": {"volume_Å3_per_atom": 11.19, "density_g_per_cm3": 4.2, "band_gap_eV": 1.66, "least_direct_gap_eV": 1.66, "magnetic_order": "ferromagnetic", "net_spin_moment_μB_per_formula_unit": 3.0, "largest_atomic_spin_moment_μB": 2.36}, "structure": {"cell": {"a": 8.735, "c": 10.162}, "sites": [["Sc", "18f", 0.0431, 0.2676, 0.2043], ["Cr", "3a", 0, 0, 0], ["Cr", "3b", 0, 0, 0.5], ["O", "18f", 0.0251, 0.2086, 0.4011], ["O", "18f", 0.0276, 0.1866, 0.879]], "relaxed_in": "AM05", "starting_structure": "a calculated one from the Alexandria database", "before_relaxation": {"space_group": "R-3", "cell": {"a": 8.86, "c": 10.345}, "sites": [["Sc", "18f", 0.0423, 0.267, 0.2058], ["Cr", "3a", 0, 0, 0], ["Cr", "3b", 0, 0, 0.5], ["O", "18f", 0.025, 0.2104, 0.4011], ["O", "18f", 0.0273, 0.1868, 0.8772]]}}, "notes_on_the_results": {"notes": ["Relaxed Sc₃CrO₆: space group R-3, 20 atoms in the primitive cell, 11.19 Å³ per atom, 4.20 g/cm³", "Neighbours: Sc has 6 O at 2.05 to 2.16 Å. Cr1 has 6 O at 1.96 Å [CrO₆ octahedron, angles 85 to 95°]. Cr2 has 6 O at 1.99 Å [CrO₆ octahedron, angles 83 to 97°]. O1 has 1 Cr at 1.99 Å and 3 Sc (1 at 2.05, 1 at 2.15 and 1 at 2.16 Å). O2 has 1 Cr at 1.96 Å and 3 Sc (2 at 2.09 and 1 at 2.13 Å). The shortest Sc–Cr distance is 3.01 Å and Sc–Sc 3.21 Å.", "Elemental O couldn't be calculated in AM05, so there is no formation energy.", "Magnetism: undecided, since the lowest states are too close to rank with confidence. One has a net moment of 1.5 μB per formula unit, and the results here are for another, which is ferromagnetic, with a net moment of 3.00 μB per formula unit (μ₀M = 0.312 T). The moments within atomic spheres, whose radii are about 0.4 of each atom's shortest bond and so grow with it, are Cr1 2.28, Cr2 2.36 μB.", "No state is clearly lower than this one, of those found from eight collinear starts. On the structure relaxed from parallel spins, rougher runs with fewer k-points give the states these energies in meV per Cr, by the share of pairs that are opposed: half of Cr1–Cr2 at 5.08 Å, half at 5.32 Å and none of Cr2–Cr2 at 6.07 Å, −3.5; half of Cr1–Cr2 at 5.08 Å, half at 5.32 Å and all of Cr2–Cr2 at 6.07 Å, −3.3; none of Cr1–Cr2 at 5.08 Å, 2/3 at 5.32 Å and 2/3 of Cr2–Cr2 at 6.07 Å, −3.3; all of Cr1–Cr2 at 5.08 Å, 1/3 at 5.32 Å and 2/3 of Cr2–Cr2 at 6.07 Å, −3.1; parallel, 0. With each relaxed and with the full k-points, the lowest of them lies 1.2 meV per Cr below this state, which is too little to count. The list leaves out further states, from −0.6 up.", "Band gap (AM05): 1.66 eV, direct, at the zone-boundary point k = (0.5, 0.5, 0). Both edges belong to the majority spin. Here k is in the reciprocal axes of the conventional cell."]}, "run_times": {"this_calculation": ["The learned potential PET-OMat, first guess at the structure, which DFT may not use (20 atoms): 12 s on 4 vCPUs (AMD EPYC).", "VASP, AM05 single point, 16 runs: from 34 s (20 atoms, 20 k-points, spin-polarised, light settings) to 30 min (80 atoms, 8 k-points, spin-polarised, light settings) on 32 vCPUs, summing to 82 min.", "The learned potential PET-OMat, finite-difference Hessian to precondition DFT's relaxation (20 atoms): 9 s on 4 vCPUs (AMD EPYC).", "VASP, AM05 relaxation (20 atoms, 3×3×3 k-mesh, spin-polarised, 4 steps): 3.5 min on 32 vCPUs (AMD EPYC).", "VASP, AM05 single point with band energies (20 atoms, 128 k-points, bands at 145 k-points, spin-polarised): 9.0 min on 32 vCPUs (Intel Xeon).", "Together these used 51 vCPU-hours."]}}